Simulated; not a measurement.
{"formula": "CuN3", "space_group": "I4_1/amd", "property": "quasiparticle band gap", "method": {"name": "G₀W₀ from r²SCAN with the DFT code's correction for the incomplete basis, without phonons or spin–orbit coupling, but for the values that name the coupling", "program": "The DFT code, with the basis correction from", "known_error": "In our tests on 40 compounds of Cu, G₀W₀ from r²SCAN with the basis correction and the self-energy's diagonal alone missed 26 measured band gaps by 0.3 eV on average (by 14% in the median) and by 0.8 at worst, and was too wide in 6 and too narrow in 20. It lay from 0.19 eV below to 0.78 eV above the 14 measured optical gaps, which excitons can lower, and differed from them by 7% in the median. Spin–orbit coupling was included in those tests."}, "notes": ["For the gap with spin–orbit coupling, each band edge is moved as the coupling moves it in r²SCAN.", "Excitons absorb light below this gap: by some tens of meV in a covalent semiconductor, by up to several tenths of an eV in an oxide, and by 1 to 4 eV where molecular ions or separate groups, such as NO₂⁻ or VO₄³⁻, hold them.", "The remaining notes are on the crystal's structure and ground state.", "r²SCAN makes azides too stable beside N₂. So an azide can seem stable though the real one would release energy by giving off N₂."], "structure": {"origin_choice": 2, "cell": {"a": 7.915, "c": 5.811}, "sites": [["Cu", "8c", 0, 0, 0], ["N", "8d", 0, 0, 0.5], ["N", "16h", 0, 0.0653, 0.6824]], "relaxed_in": "r²SCAN+rVV10", "starting_structure": "a calculated one from the Materials Project"}, "values": {"band_gap_eV": 2.24, "gap_type": "direct", "valence_top_at": "Γ", "conduction_bottom_at": "Γ", "least_direct_gap_eV": 2.24, "numerical_error_eV": 0.25, "quasiparticle_weight_at_valence_top": 0.68, "quasiparticle_weight_at_conduction_bottom": 0.76, "gap_between_the_same_states_in_r²SCAN_eV": 1.1, "gap_between_the_same_states_with_bare_exchange_eV": 10.0, "band_gap_with_spin_orbit_eV": 2.23, "least_direct_gap_with_spin_orbit_eV": 2.23}, "measured": ["Measured on CuN3 (I41/a): band gap 4.17 eV."], "ground_state": {"method": "r²SCAN+rVV10", "program": "dft", "energy_above_hull_meV_per_atom": 598, "band_gap_eV": 1.08, "magnetic_order": "none"}, "notes_on_the_results": {"notes": ["G₀W₀ starts from r²SCAN without rVV10, whose gap on this structure is 1.10 eV.", "On 125 k-points, with the screening and the empty bands cut off at 100 eV, G₀W₀'s gap is an unconverged 1.81 eV between the final edge states. Extrapolating the mesh, from 45 and 125 points, changes that by 0.00 eV. The DFT code's own correction for the incomplete basis, taken from two further runs on that finer mesh, one without it and one with it and with the program's own choice of bands and screening cutoff, changes it by +0.42 eV. The numerical error is about ±0.25 eV, mostly from the basis. The basis's share of that error isn't measured for this crystal, but is taken as 40% of the correction, and at least 0.25 eV.", "G₀W₀ more than doubles r²SCAN's gap, so it depends more than usual on that start. In our tests on 14 such crystals (with an extrapolated basis), a start from HSE06 gave 0.1 to 1.3 eV more, with a median of 0.45.", "The compact d levels of Cu converge very slowly with the basis in GW, so where they form a band edge, the gap rests on the DFT code's correction for that basis, and may be off by a few tenths of an eV.", "Spin–orbit coupling changes r²SCAN's gap by under 0.02 eV.", "As is usual, this G₀W₀ takes only the self-energy's diagonal, and linearises the quasiparticle equation. The weights Z are from the runs without the basis correction.", "The DFT code gives the quasiparticle levels and their correction for the basis, and our own scripts extrapolate them in k-points and interpolate them onto a denser mesh of k-points.", "The remaining notes are on the crystal's structure and ground state.", "The crystal's relaxation began in space group I4_1/a with 16 atoms in the primitive cell, and ended within 0.03 Å of the higher symmetry of space group I4_1/amd.", "The crystal's strongest bonds, judged by their lengths, formed chains before its relaxation, and now form a three-dimensional network."]}, "run_times": {"this_property": ["G₀W₀@r²SCAN quasiparticle energies with their ground state (16 atoms, 45 k-points, 481 bands, 100 eV screening cutoff): 24 s on 4 vCPUs (AMD EPYC).", "G₀W₀@r²SCAN quasiparticle energies with their ground state (16 atoms, 5×5×5 k-mesh, 481 bands, 100 eV screening cutoff): 19 s on 16 vCPUs (AMD EPYC).", "r²SCAN+rVV10 single point with band energies (16 atoms, 45 k-points, bands at 24 k-points): 7 s on 4 vCPUs (AMD EPYC).", "G₀W₀@r²SCAN quasiparticle energies without the basis correction, with their ground state (16 atoms, 5×5×5 k-mesh, 481 bands, 100 eV screening cutoff): 2.1 min on 4 vCPUs (Intel Xeon).", "G₀W₀@r²SCAN quasiparticle energies with the basis correction, with their ground state (16 atoms, 5×5×5 k-mesh, 324 bands, 100 eV screening cutoff): 3.3 min on 4 vCPUs (Intel Xeon).", "r²SCAN single point, 2 runs (16 atoms): 5 s (45 k-points) and 14 s (256 k-points) on 4 vCPUs (Intel Xeon).", "r²SCAN single point with band energies, 2 runs (16 atoms, 45 k-points): 4 s (bands at 3 k-points) and 13 s (bands at 60 k-points) on 4 vCPUs (AMD EPYC 9R45).", "r²SCAN+SOC single point with band energies (16 atoms, 45 k-points, with a search for the band edges over many further k-points): 3 s on one H100 GPU.", "Together these used 31 vCPU-minutes and 3 s of an H100."]}}